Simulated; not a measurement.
{"formula": "Ge3F8", "space_group": "P2_1/c", "property": "spin–orbit splittings at the band edges", "method": {"name": "r²SCAN with spin–orbit coupling", "program": "dft", "known_error": "In our tests on 11 semiconductors with no atom heavier than tellurium, r²SCAN's split-off energies were typically 5% under the measured ones (in Carrier and Wei, arXiv:cond-mat/0403409), while its gaps are usually too narrow, and its spin splittings have had only one test against measurement (Sakano et al., arXiv:1205.3005)."}, "notes": ["The bands, and so the gap, were made self-consistent with spin–orbit coupling, with no atom moved.", "The crystal has an inversion, which with time reversal keeps every level twofold, so no band's spins are split.", "Coordinates of k are in the reciprocal axes of the conventional cell.", "The remaining notes are on the crystal's structure and ground state.", "The gap of a halide in r²SCAN+rVV10 is typically 25 to 35% too narrow, by our tests."], "structure": {"cell": {"a": 4.86, "b": 5.039, "c": 12.605, "beta": 111.89}, "sites": [["Ge", "2a", 0, 0, 0], ["Ge", "4e", 0.3747, 0.0926, 0.3317], ["F", "4e", 0.0158, 0.5602, 0.3623], ["F", "4e", 0.219, 0.6952, 0.0584], ["F", "4e", 0.3317, 0.1867, 0.0375], ["F", "4e", 0.4127, 0.0799, 0.752]], "relaxed_in": "r²SCAN+rVV10", "starting_structure": "a calculated one from the Materials Project"}, "values": {"r²SCAN_gap_without_the_coupling_eV": 5.04, "r²SCAN_gap_with_the_coupling_eV": 5.04, "valence_top_at": "near k = (0.33, 0, −0.73)", "conduction_bottom_at": "near k = (0.34, 0, −0.59)", "valence_spin_splitting_meV": 0, "valence_spin_splitting_coefficient_α_eV_Å": 0, "conduction_spin_splitting_meV": 0, "conduction_spin_splitting_coefficient_α_eV_Å": 0}, "ground_state": {"method": "r²SCAN+rVV10", "program": "dft", "energy_above_hull_meV_per_atom": 0, "magnetic_order": "none"}, "notes_on_the_results": {"notes": ["Without the coupling, neither edge is a threefold level that lies clear of the other bands, so no split-off energy is given."]}, "run_times": {"this_property": ["r²SCAN single point (22 atoms, 32 k-points): 10 s on 4 vCPUs (Intel Xeon 6975P-C).", "r²SCAN single point (22 atoms, 128 k-points): 3 s on one H100 GPU.", "r²SCAN single point with band energies (22 atoms, 32 k-points, bands at 91 k-points): 6 s on 16 vCPUs (AMD EPYC 9R45).", "r²SCAN single point with band energies (22 atoms, 32 k-points, bands at 63 k-points): 3 s on one H100 GPU.", "r²SCAN single point with band energies (22 atoms, 32 k-points, bands at 27 k-points): 17 s on 4 vCPUs (AMD EPYC 9R14).", "r²SCAN+SOC single point with band energies (22 atoms, 32 k-points, with a search for the band edges): 9.1 min on 16 vCPUs (AMD EPYC).", "Together these used 2.5 vCPU-hours and 6 s of an H100."]}}